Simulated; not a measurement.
{"formula": "Na2CuP", "space_group": "Cmcm", "property": "effective masses", "method": {"name": "r²SCAN without spin–orbit coupling or phonons, as the bare bands' conductivity masses, averaged over each edge's carriers at 300 K", "program": "The DFT code and BoltzTraP2 26.3.1", "known_error": "In our tests against HSE06 with spin–orbit coupling, r²SCAN's mean masses were 8% off for the electrons of 12 semiconductors and 13% off for the holes of nine, which were mostly too light."}, "notes": ["A carrier's mass is the harmonic mean over directions.", "The distance to the next band is the least at one k-point, among the states within 0.1 eV of the edge.", "Coordinates of k are in the reciprocal axes of the conventional cell."], "structure": {"cell": {"a": 8.632, "b": 6.928, "c": 5.186}, "sites": [["Na", "8g", 0.1728, 0.3573, 0.25], ["Cu", "4a", 0, 0, 0], ["P", "4c", 0, 0.7398, 0.25]], "relaxed_in": "r²SCAN", "starting_structure": "a measured one from the Crystallography Open Database"}, "values": {"electron_mass_mₑ": 0.28, "electron_masses_by_direction_mₑ": {"along c": 0.12, "along b": 0.87, "along a": 1.0}, "electron_density_of_states_mass_mₑ": 0.44, "effective_density_of_conduction_states_at_300_K_per_cm3": 7.4e+18, "conduction_bottom_at": "Γ", "distance_to_the_next_conduction_band_eV": 0.12, "hole_mass_mₑ": 0.79, "hole_masses_by_direction_mₑ": {"along c": 0.48, "along a": 0.94, "along b": 1.5}, "hole_density_of_states_mass_mₑ": 0.93, "effective_density_of_valence_states_at_300_K_per_cm3": 2.2e+19, "valence_top_at": "zone-boundary point k = (1, 0, 0)", "distance_to_the_next_valence_band_eV": 0.08}, "ground_state": {"method": "r²SCAN", "program": "dft", "energy_above_hull_meV_per_atom": 0, "magnetic_order": "none"}, "notes_on_the_results": {"notes": ["The remaining notes are on the crystal's structure and ground state.", "At its size, the gap in r²SCAN is typically 20 to 40% too narrow, by our tests, and can be under half the real one."]}, "run_times": {"this_property": ["r²SCAN single point with band energies (8 atoms, 144 k-points, bands at 64 k-points): 10 s on 4 vCPUs (AMD EPYC).", "r²SCAN single point with band energies, 5 runs (8 atoms, 144 k-points): from 6 s (bands at 320 k-points) to 11 s (bands at 215 k-points) on 16 vCPUs (AMD EPYC), summing to 46 s.", "BoltzTraP2, band interpolation and Boltzmann transport (8 atoms, 4 bands, 722 irreducible k-points): 36 s on 4 vCPUs (Intel Xeon).", "Together these used 15 vCPU-minutes."]}}